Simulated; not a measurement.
{"formula": "Ge", "space_group": "P6_3/mmc", "property": "Raman spectrum", "method": {"name": "harmonic modes at Γ, from force constants and Raman tensors by perturbation theory in r²SCAN, with Placzek's formula for a powder's areas at 532 nm and 300 K, off resonance", "program": "The DFT code, with our own scripts for the modes, their symmetries and their areas", "known_error": "In our tests on 40 insulators, half of 110 measured Raman lines were met within 1.4%, and nine in ten within 7%."}, "notes": ["Strongest means of largest area. Widths aren't calculated, and a narrow line may stand taller.", "Only a few kinds of bond are examined in naming a mode's motion, so it may also stretch others."], "caution": "Some of these results are doubtful; see the notes after them.", "structure": {"cell": {"a": 4.004, "c": 13.144}, "sites": [["Ge", "4e", 0, 0, 0.0932], ["Ge", "4f", "1/3", "2/3", 0.1559]], "relaxed_in": "r²SCAN", "starting_structure": "a calculated one from the Materials Project"}, "values": {"lines_allowed_by_symmetry": 6, "strongest_line_cm-1": null, "strongest_line_percent_of_area": null, "strongest_line_efficiency_1e-9_per_cm_per_sr": null, "total_efficiency_1e-9_per_cm_per_sr": null, "lines": [{"frequency_cm-1": 56, "symmetry": "E2g", "area_percent_of_strongest": null}, {"frequency_cm-1": 62, "symmetry": "E1g", "area_percent_of_strongest": null}, {"frequency_cm-1": 238, "symmetry": "A1g", "area_percent_of_strongest": null, "kinetic_energy_and_motion": "stretches Ge–Ge"}, {"frequency_cm-1": 285, "symmetry": "E2g", "area_percent_of_strongest": null, "kinetic_energy_and_motion": "stretches Ge–Ge"}, {"frequency_cm-1": 296, "symmetry": "A1g", "area_percent_of_strongest": null, "kinetic_energy_and_motion": "stretches Ge–Ge"}, {"frequency_cm-1": 296, "symmetry": "E1g", "area_percent_of_strongest": null, "kinetic_energy_and_motion": "stretches Ge–Ge"}], "optical_modes_by_where_symmetry_allows_them": {"Raman": "2A1g + 2E1g + 2E2g", "infrared": "A2u + E1u", "neither Raman nor infrared": "2B1g + 2B2u + 2E2u"}, "mean_electronic_permittivity": null}, "measured": ["The measured highest Raman-active phonon that isn't an LO mode is 299 cm⁻¹, by Raman spectroscopy (Kiefer et al., Journal of Materials Chemistry, 2010).", "A measured frequency includes anharmonicity, which a harmonic one leaves out, and a mode that the measurement doesn't see can lie higher."], "ground_state": {"method": "r²SCAN", "program": "dft", "energy_above_hull_meV_per_atom": 8, "magnetic_order": "none"}, "notes_on_the_results": {"notes": ["In r²SCAN the crystal has almost no gap, so any laser would be in resonance.", "In r²SCAN the least direct gap is only 0.27 eV, under our limit of 0.7 eV, below which a response of third order depends strongly on the gap, and may not be converged. So the lines' areas, the permittivity and any longitudinal frequency are unsettled, and nothing that rests on them counts as a value.", "By the unsettled areas, the line of largest area, at 285 cm⁻¹ and of symmetry E2g, has an efficiency of 68128 × 10⁻⁹ per cm and steradian, and 59% of the area of all the lines. Together, they have 115912 × 10⁻⁹ per cm and steradian.", "With a least direct gap of only 0.27 eV in r²SCAN, the Raman strengths are rough, and in our test a gap of 1.2 eV gave ZnO the wrong strongest line. They grow fast as a gap narrows, so any error in the gap shows in them, and a laser of 2.33 eV that is near the real gap, or above it, gives other strengths, by resonance.", "A separate calculation of its harmonic spectrum, by frozen waves, found no imaginary mode at its own wavevectors.", "The remaining notes are on the crystal's structure and ground state.", "Another structure of this formula, a measured one (COD 9011999) in space group Fd-3m, lies 7 meV per atom below the crystal.", "In r²SCAN, a gap as narrow as this crystal's is often half the real one, or less."]}, "run_times": {"this_property": ["r²SCAN DFPT Γ-point phonons with their ground state, 2 runs (8 atoms): 51 s (243 k-points) and 1.8 min (1,125 k-points) on 16 vCPUs (AMD EPYC).", "r²SCAN DFPT Raman tensors and χ⁽²⁾ with their ground state (8 atoms, 72 k-points, 1,734-point k-mesh for the density and further k-points of its own for the field's response): 13 min on 16 vCPUs (AMD EPYC).", "Together these used 4.1 vCPU-hours."]}}